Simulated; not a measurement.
{"material": "amorphous SiO₂/largely crystalline HfO₂ with an oxide layer of 75% Sr and 25% Ge", "family": "dipole layers between amorphous silica and largely crystalline hafnia", "design": {"dopant": "Ge", "codopant": "Sr", "share": 75}, "added_cations_1e14_per_cm2": {"Ge": 1.81, "Sr": 5.44}, "method": "Learned potentials made this structure. NEP89 quenched the two films, and PET-MAD relaxed them, and then, with every mass set to 25 u, melted the middle of the stack at 5000 K, held it at 3200 K for 4.5 ps, cooled it to 1400 K in 9 ps and then to 100 K, and relaxed it. r²SCAN at 500 eV (PAW, Γ point, dipole correction) then relaxed it for up to 12 steps, towards 0.12 eV/Å. Atoms tagged 0 stayed where the potentials put them, and those tagged 2 moved as one body. The undoped stacks' and crystalline oxides' values were calculated beforehand in the DFT code, with the same PAW files. A threshold shift is the vacuum step of a blank, which is the same stack with a layer of HfO₂, less this stack's.", "check_against_measurements": "This method missed its check: for six elements, differences between mean shifts were 0.32 V off, where 0.25 was allowed and predicting no change gives 0.44. That supports a large change's direction, and not its size. The other quantities are unchecked. No measured shift was compared for Ge. Measured with Sr alone, in other stacks: the most negative of five caps of unknown dose (Kirsch et al., Applied Physics Letters, 2008), whose shifts were 0.25 to 0.6 V in size (Sivasubramani et al., VLSI Symposium 2007).", "limits": "There is no silicon channel, gate metal or fixed charge, and the layer was put at the interface by hand. The potentials have no explicit long-range electrostatics. PET-MAD's energies favour large dipoles more than r²SCAN's do, so it probably exaggerates differences between layers. The slab's free faces can set its gap. The melt's height is fixed by an assumed volume for each oxide, which the added thickness mostly repeats.", "note": "This is one small glass. Its step scatters from glass to glass by 0.6 to 1.2 V, depending on the layer, so only the mean of many is a prediction. A state's shares are as the DFT code divides it among the atoms, and another division would give other shares.", "zero_of_the_shifts": "The blank only adds HfO₂ to HfO₂, which should shift nothing, yet its vacuum step lies 0.26 ± 0.05 V from that of the stack with no layer, for an unknown cause. So the zero of these shifts is unsure by about that much, and those from the blank were mostly more negative than the measured ones.", "threshold_shift_of_all_cells_V": {"mean": -0.923, "standard_error": 0.083, "cells": 128, "mean_from_the_stack_with_no_layer": -0.659}, "r2SCAN": {"vacuum_step_hafnia_less_silica_eV": -1.102, "slab_gap_eV": 4.003, "highest_filled_state_shares": {"Si": 0.02, "O": 0.96, "Hf": 0.0, "Sr": 0.01, "Ge": 0.0}, "lowest_empty_state_shares": {"Si": 0.0, "O": 0.46, "Hf": 0.51, "Sr": 0.01, "Ge": 0.01}, "threshold_shift_V": -0.303, "largest_force_left_eV_per_angstrom": 1.193, "dopants": {"Ge": {"effective_coordination_number": 3.94, "oxygen_bond_angstrom": 1.756, "share_of_its_oxygens_on_Si": 0.25, "share_of_its_oxygens_on_Hf": 0.5}, "Sr": {"effective_coordination_number": 5.05, "oxygen_bond_angstrom": 2.515, "share_of_its_oxygens_on_Si": 0.42, "share_of_its_oxygens_on_Hf": 0.5}}, "Si_O_Si_bridges": 44, "oxygens_on_one_Si": 8, "O_O_bonds": 0}, "structure_from_the_learned_potentials": {"cell_angstrom": [10.5, 10.5, 29.0], "elements": "Si O Si O O Si Si O Si O O O O Si O Si O O O O Si O Si O O Si Si Si O O O O Si O O Si O O O Si O O O Si O Si O O O O O O O Si Si O O O O O O O Si Si Si O Si O O Si O O O Hf O O O Hf Hf O Hf O O O O O O O O O O Hf O O O Hf O O O Hf O O O O O Hf O O O Hf O Hf O Hf Hf O Hf O O O O O Hf Hf O Hf Hf O O O Hf O Hf Hf O O Hf O O O Hf O Hf Hf O Sr Sr Sr O Sr O O Sr O Sr O Ge O O Ge O O", "tags": "000011000110111111111010000111101010110101001101010011001110000000001100122111212212122122211111112122112221221221221211122211112212211221222111111111111111111111", "positions_angstrom": [[4.75, 7.036, 8.601], [2.42, 5.132, 5.855], [0.911, 1.338, 6.12], [9.968, 1.146, 5.351], [8.97, 9.341, 11.598], [7.339, 5.58, 9.274], [4.015, 5.354, 6.233], [6.361, 6.863, 8.811], [9.177, 10.267, 5.784], [0.4, 8.946, 9.792], [4.33, 1.465, 11.45], [8.077, 5.046, 7.954], [0.78, 0.124, 11.872], [3.369, 0.931, 10.259], [6.442, 4.554, 10.133], [0.64, 0.269, 13.525], [2.715, 4.713, 10.348], [0.096, 5.88, 11.901], [4.3, 0.82, 8.936], [2.527, 7.688, 9.175], [1.744, 3.624, 9.586], [4.184, 5.686, 7.842], [3.203, 8.23, 10.551], [8.884, 2.545, 8.066], [4.571, 6.675, 5.445], [6.017, 2.934, 6.208], [1.333, 4.062, 6.449], [5.954, 1.292, 11.588], [2.063, 0.637, 14.168], [0.145, 4.105, 14.016], [3.046, 9.834, 10.687], [9.097, 10.41, 7.424], [0.749, 5.394, 13.338], [2.568, 8.235, 5.464], [2.322, 4.915, 12.966], [8.727, 3.839, 7.093], [0.255, 9.258, 14.042], [6.619, 1.009, 10.007], [7.56, 3.459, 6.003], [10.154, 5.532, 10.399], [10.188, 4.301, 6.455], [7.366, 5.033, 12.709], [1.618, 2.688, 5.614], [0.97, 7.788, 8.817], [0.343, 6.367, 9.19], [10.196, 10.008, 10.847], [4.386, 8.223, 7.541], [2.219, 2.085, 10.005], [6.209, 0.022, 7.46], [9.684, 0.727, 9.843], [0.701, 8.116, 7.282], [10.209, 9.089, 5.264], [2.936, 7.097, 11.699], [3.22, 5.439, 11.728], [6.171, 10.5, 5.83], [0.667, 1.459, 7.72], [8.58, 6.015, 10.237], [4.735, 4.972, 12.027], [4.712, 7.789, 10.1], [5.818, 1.536, 5.368], [7.659, 10.104, 5.254], [1.819, 3.884, 7.97], [4.148, 8.184, 5.918], [5.887, 1.155, 8.57], [1.2, 8.951, 5.978], [4.926, 4.071, 5.815], [9.696, 1.158, 8.31], [5.078, 9.391, 5.329], [6.444, 2.752, 12.088], [6.278, 4.401, 11.794], [1.77, 10.483, 5.99], [5.759, 2.565, 7.779], [4.095, 7.91, 19.6], [4.265, 2.52, 23.322], [0.264, 9.523, 21.733], [6.639, 4.235, 20.092], [6.419, 2.538, 17.984], [2.702, 0.937, 18.516], [6.931, 7.769, 22.219], [1.493, 8.253, 16.451], [4.267, 6.018, 23.321], [3.122, 0.77, 23.744], [9.291, 0.814, 19.936], [5.564, 7.768, 23.691], [3.851, 6.121, 18.008], [0.267, 6.022, 21.733], [5.515, 9.522, 21.735], [1.34, 5.966, 18.196], [0.312, 4.269, 23.688], [8.041, 2.519, 21.93], [8.043, 6.02, 21.928], [4.933, 5.483, 16.301], [6.558, 7.757, 20.069], [4.502, 1.386, 15.709], [3.833, 2.541, 18.2], [5.244, 6.138, 19.613], [9.058, 7.944, 15.576], [1.347, 0.67, 19.975], [8.371, 4.27, 23.741], [10.359, 5.96, 19.561], [5.512, 2.521, 21.735], [3.123, 7.77, 23.743], [3.232, 4.408, 16.329], [9.358, 7.72, 19.757], [0.262, 2.518, 21.73], [9.516, 2.518, 23.318], [3.12, 4.27, 23.746], [1.393, 8.094, 19.81], [5.562, 4.269, 23.691], [9.519, 9.519, 23.322], [6.68, 0.856, 20.05], [9.516, 6.018, 23.318], [0.315, 0.771, 23.69], [7.908, 4.215, 18.489], [1.68, 4.27, 22.217], [2.793, 9.521, 21.931], [2.63, 4.282, 18.338], [5.515, 6.019, 21.734], [3.215, 9.68, 17.758], [9.315, 9.836, 17.921], [1.363, 4.196, 20.073], [8.373, 0.772, 23.746], [4.267, 9.52, 23.32], [6.93, 0.77, 22.22], [6.338, 5.651, 17.896], [10.244, 9.482, 19.686], [5.362, 9.511, 19.62], [0.909, 6.641, 14.321], [2.79, 2.521, 21.932], [2.794, 6.019, 21.931], [5.224, 2.557, 19.677], [5.563, 0.771, 23.692], [1.679, 0.769, 22.216], [2.51, 7.713, 18.186], [4.816, 7.203, 15.525], [8.042, 9.52, 21.937], [1.681, 7.77, 22.217], [4.147, 0.721, 19.895], [8.372, 7.767, 23.745], [0.314, 7.771, 23.689], [6.929, 4.27, 22.217], [9.308, 4.213, 19.996], [7.92, 0.761, 18.267], [10.456, 2.507, 19.598], [1.34, 2.518, 18.053], [8.243, 9.93, 14.188], [2.428, 2.916, 14.654], [8.446, 3.266, 14.092], [0.197, 3.995, 10.072], [3.66, 9.539, 15.28], [6.401, 0.017, 12.415], [9.007, 2.559, 18.065], [7.899, 7.758, 17.638], [4.114, 4.373, 19.819], [7.014, 8.903, 10.569], [6.451, 9.787, 17.998], [5.952, 2.175, 16.193], [9.1, 5.677, 17.968], [7.427, 1.215, 15.988], [0.239, 7.964, 15.247], [6.144, 3.847, 15.594], [9.853, 1.188, 13.848]]}, "structure_after_r2SCAN": {"cell_angstrom": [10.5, 10.5, 29.0], "elements": "Si O Si O O Si Si O Si O O O O Si O Si O O O O Si O Si O O Si Si Si O O O O Si O O Si O O O Si O O O Si O Si O O O O O O O Si Si O O O O O O O Si Si Si O Si O O Si O O O Hf O O O Hf Hf O Hf O O O O O O O O O O Hf O O O Hf O O O Hf O O O O O Hf O O O Hf O Hf O Hf Hf O Hf O O O O O Hf Hf O Hf Hf O O O Hf O Hf Hf O O Hf O O O Hf O Hf Hf O Sr Sr Sr O Sr O O Sr O Sr O Ge O O Ge O O", "tags": "000011000110111111111010000111101010110101001101010011001110000000001100122111212212122122211111112122112221221221221211122211112212211221222111111111111111111111", "positions_angstrom": [[4.75, 7.036, 8.601], [2.42, 5.132, 5.855], [0.911, 1.338, 6.12], [9.968, 1.146, 5.351], [8.804, 9.334, 11.612], [7.298, 5.596, 9.229], [4.015, 5.354, 6.233], [6.361, 6.863, 8.811], [9.177, 10.267, 5.784], [0.266, 8.878, 9.765], [4.298, 1.62, 11.396], [8.077, 5.046, 7.954], [0.691, 0.097, 11.644], [3.369, 0.99, 10.232], [6.358, 4.588, 10.082], [0.7, 0.656, 13.188], [2.641, 4.788, 10.323], [-0.018, 6.058, 11.822], [4.282, 0.829, 8.909], [2.52, 7.772, 9.175], [1.711, 3.651, 9.581], [4.184, 5.686, 7.842], [3.24, 8.304, 10.526], [8.884, 2.545, 8.066], [4.571, 6.675, 5.445], [6.017, 2.934, 6.208], [1.333, 4.062, 6.449], [5.912, 1.387, 11.556], [2.197, 0.925, 13.678], [0.007, 4.773, 14.192], [3.082, 9.897, 10.71], [9.097, 10.41, 7.424], [0.675, 5.842, 13.288], [2.568, 8.235, 5.464], [2.143, 5.145, 12.914], [8.727, 3.839, 7.093], [0.027, 9.914, 14.014], [6.56, 1.196, 10.021], [7.56, 3.459, 6.003], [10.123, 5.563, 10.335], [10.188, 4.301, 6.455], [7.117, 5.405, 12.513], [1.618, 2.688, 5.614], [0.97, 7.788, 8.817], [0.354, 6.342, 9.125], [10.005, 9.938, 10.764], [4.386, 8.223, 7.541], [2.194, 2.131, 9.995], [6.209, 0.022, 7.46], [9.565, 0.715, 9.819], [0.701, 8.116, 7.282], [10.209, 9.089, 5.264], [2.89, 7.196, 11.674], [3.116, 5.547, 11.681], [6.171, 10.5, 5.83], [0.667, 1.459, 7.72], [8.538, 5.985, 10.223], [4.604, 5.009, 11.999], [4.719, 7.763, 10.114], [5.818, 1.536, 5.368], [7.659, 10.104, 5.254], [1.819, 3.884, 7.97], [4.148, 8.184, 5.918], [5.887, 1.155, 8.57], [1.2, 8.951, 5.978], [4.926, 4.071, 5.815], [9.696, 1.158, 8.31], [5.078, 9.391, 5.329], [6.432, 2.887, 12.095], [6.129, 4.464, 11.707], [1.77, 10.483, 5.99], [5.759, 2.565, 7.779], [3.762, 8.468, 19.076], [3.898, 3.139, 22.566], [-0.102, 10.143, 20.978], [6.308, 4.862, 19.345], [6.128, 3.152, 17.31], [2.439, 1.486, 17.776], [6.564, 8.389, 21.464], [0.954, 8.911, 16.226], [3.9, 6.638, 22.565], [2.755, 1.39, 22.988], [8.952, 1.403, 19.183], [5.197, 8.388, 22.936], [3.677, 6.892, 17.166], [-0.1, 6.641, 20.978], [5.148, 10.142, 20.98], [1.124, 6.546, 17.536], [-0.055, 4.889, 22.933], [7.674, 3.139, 21.175], [7.676, 6.64, 21.173], [4.783, 6.086, 15.534], [6.243, 8.398, 19.274], [4.269, 2.011, 15.139], [3.526, 3.11, 17.489], [4.967, 6.767, 18.871], [8.696, 8.207, 14.811], [1.004, 1.272, 19.157], [8.004, 4.89, 22.986], [10.068, 6.564, 18.838], [5.145, 3.141, 20.979], [2.756, 8.39, 22.987], [3.093, 5.004, 15.637], [9.045, 8.326, 18.969], [-0.105, 3.138, 20.975], [9.15, 3.138, 22.563], [2.754, 4.89, 22.991], [1.052, 8.63, 19.229], [5.196, 4.888, 22.935], [9.152, 10.139, 22.566], [6.311, 1.438, 19.301], [9.149, 6.638, 22.563], [-0.052, 1.391, 22.935], [7.632, 4.824, 17.775], [1.313, 4.89, 21.462], [2.426, 10.14, 21.176], [2.359, 4.881, 17.564], [5.148, 6.639, 20.978], [3.14, 10.204, 17.167], [8.954, 10.433, 17.128], [1.035, 4.737, 19.297], [8.006, 1.392, 22.99], [3.9, 10.14, 22.565], [6.563, 1.39, 21.465], [6.1, 6.253, 17.161], [9.925, 10.081, 18.919], [4.962, 10.117, 18.855], [0.877, 7.269, 13.967], [2.423, 3.14, 21.177], [2.427, 6.639, 21.176], [4.893, 3.176, 18.959], [5.196, 1.391, 22.937], [1.312, 1.389, 21.461], [2.245, 8.291, 17.657], [4.97, 7.697, 14.49], [7.675, 10.14, 21.182], [1.315, 8.39, 21.462], [3.782, 1.347, 19.212], [8.006, 8.387, 22.99], [-0.053, 8.391, 22.934], [6.562, 4.89, 21.462], [8.992, 4.811, 19.268], [7.586, 1.358, 17.574], [10.168, 3.11, 18.816], [1.066, 3.106, 17.207], [8.238, 10.634, 13.949], [1.939, 3.172, 14.502], [8.45, 3.739, 13.911], [0.171, 4.019, 10.094], [4.017, 10.163, 14.629], [6.229, 0.177, 12.551], [8.719, 3.166, 17.309], [7.572, 8.334, 16.972], [3.798, 5.028, 19.011], [7.04, 7.698, 12.099], [6.096, 10.398, 17.219], [5.72, 2.803, 15.542], [8.845, 6.264, 17.227], [7.211, 1.852, 15.366], [-0.068, 8.416, 14.898], [6.011, 4.45, 14.978], [10.151, 1.872, 13.466]]}, "run_times": ["melt and quench of 2 cells with the learned potential PET-MAD, 64 runs (162 atoms): 2,434 to 6,188 s each on 4 vCPUs (AMD EPYC, Intel Xeon).", "r²SCAN relaxation, 128 runs (162 atoms): 106 to 1,242 s each on 16 vCPUs (AMD EPYC, Intel Xeon).", "HSE06 single point, 4 runs (162 atoms): 413 to 866 s each on 16 vCPUs (AMD EPYC, Intel Xeon)."]}